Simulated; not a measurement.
{"reaction": "[Ru(C₃H₄N₂)(H₂O)₅]²⁺ + C₃H₄N₂ ⇌ [Ru(C₃H₄N₂)₂(H₂O)₄]²⁺ + H₂O", "what": "Binding of C₃H₄N₂, to give Ru(II) with 2 × imidazole, at a net charge of +2", "ligand": {"name": "imidazole", "as_a_neutral_molecule": "C₃H₄N₂", "SMILES_without_its_movable_protons,_and_with_its_donors_numbered": "c1c[n-:1]c[n:2]1"}, "about": "An equilibrium in water at 25 °C and infinite dilution, of the sort that decides what wet etches, cleans and polishes dissolve and keep in solution. A complex here has one central atom, and is given in its lowest form found, with whatever number of bound waters that has. Ions and ligands are crossed to fill series, so many of these species would really precipitate, polymerise or react further, or form too slowly to be seen, and none of that is considered.", "series": ["Binding of C₃H₄N₂, to give M(II) with 2 × imidazole, at a net charge of +2", "Binding of L, with a charge of 0, to give Ru(II) with 2 × L, at a net charge of +2", "Binding of C₃H₄N₂, to give Ru(II) with n × imidazole, at a net charge of +2"], "method": {"solvent": "There are two models of the water, both inside a continuum. The fuller one gives each solute 12 explicit outer waters, beyond any that are bound to its centre. The other has no outer waters. The continuum has no hydrogen bonds, and hydrates small or highly charged ions too weakly, so without outer waters a reaction that neutralises charge is often too favourable by many powers of ten.", "structures": "The learned potential OrbMol-v2, with a cheap continuum and corrections from DFT, searched the number of bound waters, the donors, the protons' places, the shape and the conformation. The lowest forms were then relaxed in B3LYP-D4 by PySCF, in C-PCM water with SMD's radii, with def2-SVP on H to F, def2-TZVP on heavier atoms (less the main groups' f functions), and diffuse functions on N, chalcogens and halogens. They were ranked by their free energy in ωB97M-V, the main method, less 8 kJ/mol for each bound water, which is our estimate of its gain from outer waters. The lowest was given outer waters, as were any close second and any likely form with one or two more bound waters, which may last only among outer ones. The lowest of those was then taken, by that method and the potential's vibrations, or by DFT's own where those were in doubt. It's used in every method. The model with no outer waters uses the form from which that cluster was begun, which needn't be its own lowest. Except under its clusters, a species is described below as it is with no outer waters.", "outer_waters": "The learned potential searched about 250 arrangements of the outer waters on that form, and B3LYP-D4 relaxed the whole of the likeliest cluster in which the solute keeps its protons and ligands. Its vibrations are from one-sided differences of DFT's forces, less the potential's estimate of their anharmonic error. A solute X has the chemical potential of X(H₂O)₁₂, less that of (H₂O)₁₂ at a twelfth of the liquid's concentration. One minimum so stands for the liquid's many arrangements. Bound waters may come off as it relaxes, which leaves more than 12 outer ones, and those further ones are subtracted at water's own chemical potential. The solute's conformation isn't searched again among the waters, so it may keep an inner hydrogen bond that they would really open. A free ligand, or an ion with only water's ligands, usually has the mean of two or three independent searches. Any CCSD(T) value with outer waters is ωB97M-V's, plus what CCSD(T) changes in the reaction without them, in which each proton is for this counted as H₃O⁺ less H₂O. There is none if a species has another form among the waters.", "free_energies": "All methods share the terms for nuclear motion: a rigid rotor with B3LYP-D4's unscaled harmonic vibrations, from differences of its forces, with Grimme's free-rotor entropy for modes under about 100 cm⁻¹. Small imaginary wavenumbers, which waters' nearly free turns often give, count as real. The terms include the spin's multiplicity and the symmetry number, which for a complex and its clusters is that of its donors on the nearest ideal polyhedron, halved if it's chiral and its ligand isn't. A linear complex has the whole molecule's, if that is larger. Other forms, conformers and orbital degeneracy aren't counted. Solutes are at 1 mol/L, and water is the pure liquid.", "energies": "Final energies are single points by PySCF, in the def2-TZVPD basis with density fitting, in SMD's continuum of water at 25 °C, with SMD18's radii for Br and I and at least 2 Å for each metal. Elements past Kr have def2's scalar-relativistic core potentials, and there is no other relativity, no spin–orbit coupling and no counterpoise correction. The second continuum is C-PCM, with 1.2 times the van der Waals radii (1.32 Å for H, and at least 2.4 Å for metals) and no surface tensions. The values in a vacuum are on the same structures. There most ions with two or more negative charges don't bind their last electrons, which only the basis holds in. ", "water": "With outer waters, a water molecule's chemical potential is the step from (H₂O)₁₂ to (H₂O)₁₃, by the means of about 16 searches of each. Without them, it's that of one molecule in the continuum, at 55.34 mol/L.", "properties": "Charges, spins and Wiberg's bond orders are of ωB97M-V's orbitals in SMD, in intrinsic atomic orbitals that are built on the free atoms' Hartree–Fock orbitals. The frontier levels are that calculation's too, where the lowest empty one is often a diffuse state, and the dipole is about the centre of mass.", "tests": "Of 464 species that were searched again with twice the starts, 13 came out over 14 kJ/mol lower with outer waters, which is 2.5 powers of ten in a constant, and 13 as much higher. The largest fall was 25 kJ/mol. Of 925 searches of outer waters on ions that had several, 1 ended over 25 kJ/mol above their middle one, or the lower of two. Such a stray is left out, but wouldn't be noticed in a complex with a ligand, which nearly always has only one. In 189 reactions with no outer waters, ωB97M-V/def2-QZVPPD was 2.9 kJ/mol from the main method on average (4.2% of their free energies' mean size). In 189 reactions with no outer waters, ωB97M-V by Psi4 was 0.9 kJ/mol from the main method on average (1.3% of their free energies' mean size).", "runs": "The runs below include those on rival forms, whose warnings needn't apply to the forms that are used."}, "results": [{"model": "with 12 outer waters", "equation": "[Ru(C₃H₄N₂)(H₂O)₅]²⁺ + C₃H₄N₂ ⇌ [Ru(C₃H₄N₂)₂(H₂O)₄]²⁺ + H₂O", "known_error": "Against 553 binding constants that were measured, or follow from measured constants, ωB97M-V's values with 12 outer waters were 2.5 powers of ten off on average (50% of their mean size), with a mean error of +1.8. The other methods' average misses were: PBE0-D3(BJ) 3.3, r²SCAN-D4 2.9, CCSD(T) 2.5 (on 131). Between like-charged cases that differ only in the ion or the ligand, the 2741 changes were off by 67% of their measured mean size, and 92% of the 1754 of a power of ten or more had the right sign. Within one oxidation state, the 2708 changes were off by 67% of their measured mean size, and 92% of the 1736 of a power of ten or more had the right sign. The check of ωB97M-V, whose marks were 2 powers of ten, 50% and 85%, was missed. For the 270 with a ligand that we class, like this one, as binding by one donor, the mean error was +0.3, with a standard deviation of 1.9. For the 78 with this case's charges, the mean error was +2.4, with a standard deviation of 1.8. For the 24 with this ligand, the mean error was +1.0, with a standard deviation of 1.2. Too few have this ion to give an error for those.", "scatter": "Independent searches of one solute's outer waters scatter by about 6 kJ/mol, which here is a standard deviation of about 1.5 in the value.", "log₁₀ K of binding": {"ωB97M-V": 7.9, "PBE0-D3(BJ)": 8.5, "r²SCAN-D4": 10.6}, "agreement": "The 3 methods agree in sign, and span 2.7, or 34% of ωB97M-V's value. They share the structures and the model of the water, whose errors aren't in that spread."}, {"model": "with no outer waters", "equation": "[Ru(C₃H₄N₂)(H₂O)₅]²⁺ + C₃H₄N₂ ⇌ [Ru(C₃H₄N₂)₂(H₂O)₄]²⁺ + H₂O", "known_error": "Against 553 binding constants that were measured, or follow from measured constants, ωB97M-V's values with no outer waters were 9.3 powers of ten off on average (185% of their mean size), with a mean error of +9.3. The other methods' average misses were: PBE0-D3(BJ) 10.0, r²SCAN-D4 10.1, LC-ωPBE-D3(BJ) 10.4, CCSD(T) 9.1 (on 188). Between like-charged cases that differ only in the ion or the ligand, the 2741 changes were off by 121% of their measured mean size, and 93% of the 1754 of a power of ten or more had the right sign. Within one oxidation state, the 2708 changes were off by 120% of their measured mean size, and 93% of the 1736 of a power of ten or more had the right sign. The check of ωB97M-V, whose marks were 2 powers of ten, 50% and 85%, was missed. For the 270 with a ligand that we class, like this one, as binding by one donor, the mean error was +6.9, with a standard deviation of 5.1. For the 78 with this case's charges, the mean error was +4.3, with a standard deviation of 3.5. For the 24 with this ligand, the mean error was +1.2, with a standard deviation of 1.1. Too few have this ion to give an error for those.", "log₁₀ K of binding": {"ωB97M-V": 9.0, "PBE0-D3(BJ)": 10.2, "r²SCAN-D4": 11.6, "LC-ωPBE-D3(BJ)": 9.8}, "agreement": "The 4 methods agree in sign, and span 2.6, or 29% of ωB97M-V's value. They share the structures and the model of the water, whose errors aren't in that spread.", "in_another_continuum": {"ωB97M-V in C-PCM": 10.4}}], "free_energy's_parts_kJ_per_mol": {"ωB97M-V energy in a vacuum": -161.3, "ωB97M-V SMD solvation": 88.6, "B3LYP-D4 nuclear motion, with spin and symmetry": 21.1, "total with no outer waters": -51.6, "ωB97M-V change to the model with outer waters": 6.3, "total with 12 outer waters": -45.3}, "species": [{"species": "[Ru(C₃H₄N₂)(H₂O)₅]²⁺", "spin": "singlet", "spins_tried": ["singlet"], "coordination_number": 6, "shape": "octahedral", "opposite_each_other": ["H₂O and H₂O", "H₂O and H₂O", "H₂O and ring N of C₃H₄N₂"], "bonds_to_the_centre": [{"donor": "ring N of C₃H₄N₂", "B3LYP-D4_lengths_Å": [2.039], "ωB97M-V_bond_orders": [0.47]}, {"donor": "H₂O", "B3LYP-D4_lengths_Å": [2.138, 2.139, 2.141, 2.142, 2.187], "ωB97M-V_bond_orders": [0.29, 0.29, 0.29, 0.29, 0.23]}], "ωB97M-V_charges_e": {"Ru": 0.9, "C₃H₄N₂": 0.26, "H₂O, on average": 0.17}, "the_ligands'_movable_protons_are_on": {"ring N": 1}, "most_positive_proton": {"on": "O", "ωB97M-V_charge_e": 0.435, "B3LYP-D4_bond_length_Å": 0.972}, "ωB97M-V_levels_eV": {"highest filled": -8.126, "lowest empty": 0.404}, "ωB97M-V_dipole_D": 7.03, "ωB97M-V_SMD_solvation_energy_kJ_per_mol": -829.9, "B3LYP-D4_zero_point_energy_kJ_per_mol": 525.6, "symmetry_number": 4, "searched": {"relaxations by the learned potential": 528, "constitutions ranked by DFT": 11, "forms that DFT began to relax": 5}, "its_clusters_with_outer_waters": [{"hydrogen_bonds_given_to_the_outer_waters": 11, "hydrogen_bonds_taken_from_them": 3, "ωB97M-V_charge_on_them_e": 0.61, "B3LYP-D4_bonds_to_the_centre_Å": {"ring N of C₃H₄N₂": [2.036], "H₂O": [2.142, 2.152, 2.156, 2.159, 2.214]}, "ωB97M-V_chemical_potential_less_that_with_no_outer_waters_kJ_per_mol": -33.4}]}, {"species": "C₃H₄N₂", "spin": "singlet", "the_ligands'_movable_protons_are_on": {"ring N": 1}, "most_positive_proton": {"on": "N", "ωB97M-V_charge_e": 0.364, "B3LYP-D4_bond_length_Å": 1.018}, "ωB97M-V_most_negative_donor's_charge_e": -0.49, "ωB97M-V_levels_eV": {"highest filled": -8.855, "lowest empty": 1.302}, "ωB97M-V_dipole_D": 5.42, "ωB97M-V_SMD_solvation_energy_kJ_per_mol": -39.2, "B3LYP-D4_zero_point_energy_kJ_per_mol": 186.9, "symmetry_number": 1, "searched": {"relaxations by the learned potential": 132, "constitutions ranked by DFT": 1, "forms that DFT began to relax": 1}, "its_clusters_with_outer_waters": [{"hydrogen_bonds_given_to_the_outer_waters": 1, "hydrogen_bonds_taken_from_them": 1, "ωB97M-V_charge_on_them_e": -0.06, "ωB97M-V_chemical_potential_less_that_with_no_outer_waters_kJ_per_mol": 12.3}, {"hydrogen_bonds_given_to_the_outer_waters": 1, "hydrogen_bonds_taken_from_them": 2, "ωB97M-V_charge_on_them_e": -0.07, "ωB97M-V_chemical_potential_less_that_with_no_outer_waters_kJ_per_mol": 14.3}, {"hydrogen_bonds_given_to_the_outer_waters": 1, "hydrogen_bonds_taken_from_them": 2, "ωB97M-V_charge_on_them_e": -0.08, "ωB97M-V_chemical_potential_less_that_with_no_outer_waters_kJ_per_mol": 11.4}]}, {"species": "[Ru(C₃H₄N₂)₂(H₂O)₄]²⁺", "spin": "singlet", "spins_tried": ["singlet"], "coordination_number": 6, "shape": "octahedral", "opposite_each_other": ["H₂O and H₂O", "H₂O and ring N of C₃H₄N₂", "H₂O and ring N of C₃H₄N₂"], "bonds_to_the_centre": [{"donor": "ring N of C₃H₄N₂", "B3LYP-D4_lengths_Å": [2.034, 2.035], "ωB97M-V_bond_orders": [0.47, 0.47]}, {"donor": "H₂O", "B3LYP-D4_lengths_Å": [2.14, 2.145, 2.19, 2.192], "ωB97M-V_bond_orders": [0.29, 0.28, 0.23, 0.23]}], "ωB97M-V_charges_e": {"Ru": 0.84, "C₃H₄N₂, on average": 0.26, "H₂O, on average": 0.16}, "the_ligands'_movable_protons_are_on": {"ring N": 2}, "most_positive_proton": {"on": "O", "ωB97M-V_charge_e": 0.434, "B3LYP-D4_bond_length_Å": 0.972}, "ωB97M-V_levels_eV": {"highest filled": -7.842, "lowest empty": 0.523}, "ωB97M-V_dipole_D": 4.02, "ωB97M-V_SMD_solvation_energy_kJ_per_mol": -749.6, "B3LYP-D4_zero_point_energy_kJ_per_mol": 653.6, "symmetry_number": 2, "searched": {"relaxations by the learned potential": 220, "constitutions ranked by DFT": 5, "forms that DFT began to relax": 9}, "B3LYP-D4_harmonic_wavenumbers_cm⁻¹": "41 50 65 80 87 94 107 114 124 130 137 147 153 173 211 234 243 247 262 291 295 349 360 378 396 503 545 558 594 602 603 648 655 660 664 680 685 702 742 753 754 831 832 881 882 930 930 964 968 1075 1076 1095 1100 1138 1140 1192 1194 1276 1279 1372 1374 1459 1462 1532 1532 1579 1580 1596 1597 1598 1605 3274 3276 3286 3286 3292 3293 3603 3604 3731 3735 3741 3741 3800 3806 3811 3813", "B3LYP-D4_atoms_Å": "Ru 0.000 0.000 0.000; C 1.430 0.084 3.972; C 1.586 0.207 2.614; N 0.373 -0.054 1.999; C -0.498 -0.331 2.966; N 0.112 -0.256 4.170; H 2.128 0.204 4.797; H 2.474 0.460 2.042; H -1.547 -0.581 2.830; C 3.267 -2.667 -0.262; C 2.075 -2.243 0.271; N 1.685 -1.079 -0.370; C 2.624 -0.804 -1.272; N 3.593 -1.746 -1.230; H 3.898 -3.523 -0.040; H 1.479 -2.686 1.064; H 2.632 0.046 -1.949; O -0.399 0.139 -2.149; O -1.828 1.164 0.326; O 1.135 1.812 -0.174; O -1.197 -1.768 0.147; H -2.603 0.604 0.499; H -0.050 -0.598 -2.678; H 0.947 2.459 0.527; H -0.874 -2.412 0.799; H -0.336 -0.424 5.068; H 0.959 2.283 -1.005; H -1.779 1.761 1.091; H 4.422 -1.763 -1.820; H -1.247 -2.262 -0.688; H -1.343 0.186 -2.373", "its_clusters_with_outer_waters": [{"hydrogen_bonds_given_to_the_outer_waters": 9, "hydrogen_bonds_taken_from_them": 3, "ωB97M-V_charge_on_them_e": 0.42, "B3LYP-D4_bonds_to_the_centre_Å": {"ring N of C₃H₄N₂": [2.036, 2.036], "H₂O": [2.148, 2.15, 2.199, 2.207]}, "ωB97M-V_chemical_potential_less_that_with_no_outer_waters_kJ_per_mol": -23.5}], "the_first_cluster's_B3LYP-D4_atoms_Å": "Ru 0.000 0.000 0.000; C 1.113 -0.791 4.002; C 1.398 -0.570 2.678; N 0.213 -0.391 1.987; C -0.770 -0.498 2.877; N -0.257 -0.742 4.104; H 1.753 -0.976 4.861; H 2.361 -0.529 2.178; H -1.831 -0.407 2.669; C 2.941 -2.967 -0.669; C 1.773 -2.518 -0.101; N 1.570 -1.204 -0.480; C 2.596 -0.870 -1.261; N 3.443 -1.914 -1.395; H 3.446 -3.928 -0.617; H 1.076 -3.040 0.546; H 2.746 0.099 -1.732; O -0.283 0.380 -2.155; O -1.628 1.410 0.445; O 1.313 1.677 0.283; O -1.340 -1.659 -0.277; H -2.505 0.982 0.538; H -0.140 -0.492 -2.584; H 0.899 2.250 0.971; H -1.241 -2.383 0.401; H -0.802 -0.869 4.954; H 1.355 2.213 -0.541; H -1.404 1.892 1.272; H 4.314 -1.914 -1.952; H -1.145 -2.055 -1.162; H -1.249 0.564 -2.329; O -0.899 5.324 0.953; H -1.066 4.830 0.111; H -0.153 5.912 0.759; O -1.297 -3.548 1.619; H -0.576 -3.401 2.249; H -2.111 -3.230 2.081; O -1.389 3.668 -1.190; H -0.532 3.497 -1.641; H -1.538 2.853 -0.658; O -2.824 -1.517 -4.290; H -3.634 -2.040 -4.195; H -2.971 -0.708 -3.740; O -3.605 -2.500 2.704; H -4.394 -3.047 2.563; H -3.762 -1.702 2.173; O -3.340 3.306 -3.078; H -4.172 3.687 -2.758; H -2.663 3.551 -2.398; O -0.669 -2.278 -2.829; H -0.199 -3.064 -3.145; H -1.452 -2.152 -3.425; O -2.921 0.645 -2.617; H -3.186 1.580 -2.803; H -3.333 0.396 -1.760; O 5.837 -1.858 -2.951; H 5.780 -2.386 -3.763; H 6.619 -2.205 -2.492; O -0.227 2.980 2.157; H -0.427 3.905 1.863; H -0.029 3.025 3.104; O -3.665 -0.289 -0.099; H -4.480 -0.757 0.134; H -2.945 -0.966 -0.142; O 1.020 2.742 -2.218; H 1.630 3.001 -2.925; H 0.658 1.856 -2.457"}], "run_times": ["a search by a learned potential (OrbMol-v2, with a cheap continuum), with single points by B3LYP-D4 in C-PCM water in PySCF, 3 runs (3 to 25 atoms): 18 to 421 s each on 8 vCPUs (AMD EPYC).", "relaxation of the likeliest forms by B3LYP-D4 in C-PCM water, in PySCF (25 atoms): 808 s on 8 vCPUs (AMD EPYC).", "a search by a learned potential (OrbMol-v2, with a cheap continuum), with single points and forces by B3LYP-D4 in C-PCM water in PySCF, 2 runs (25 atoms): 463 to 497 s each on 8 vCPUs (AMD EPYC).", "relaxation of the likeliest forms by B3LYP-D4 in C-PCM water, in PySCF, 2 runs (3 to 9 atoms): 17 to 33 s each on 4 vCPUs (AMD EPYC).", "vibrations by B3LYP-D4 in C-PCM water, in PySCF, 2 runs (3 to 9 atoms): 5 to 77 s each on 4 vCPUs (AMD EPYC).", "def2-TZVPD single points in PySCF, in four functionals in SMD water, and in ωB97M-V also in C-PCM and a vacuum, 6 runs (3 to 25 atoms): 11 to 2,027 s each on 4 vCPUs (AMD EPYC).", "vibrations by B3LYP-D4 in C-PCM water, in PySCF, 2 runs (25 to 31 atoms): 772 to 1,862 s each on 16 vCPUs (AMD EPYC).", "a search of outer waters by a learned potential (OrbMol-v2, with a cheap continuum), 5 runs (45 to 67 atoms): 758 to 1,567 s each on 32 vCPUs (AMD EPYC).", "relaxation with outer waters by B3LYP-D4 in C-PCM water, in PySCF, 4 runs (45 to 61 atoms): 362 to 887 s each on 16 vCPUs (AMD EPYC, Intel Xeon).", "vibrations with outer waters by B3LYP-D4 in C-PCM water, in PySCF, 10 runs (45 to 67 atoms): 1,220 to 4,683 s each on 32 vCPUs (AMD EPYC, Intel Xeon).", "def2-TZVPD single points in PySCF, in three functionals in SMD water, 2 runs (61 to 67 atoms): 1,294 to 1,833 s each on 32 vCPUs (AMD EPYC).", "def2-TZVPD single points in PySCF, in three functionals in SMD water, 3 runs (45 atoms): 519 to 800 s each on 16 vCPUs (AMD EPYC, Intel Xeon).", "a search by a learned potential (OrbMol-v2, with a cheap continuum), with single points and forces by B3LYP-D4 in C-PCM water in PySCF (31 atoms): 538 s on 16 vCPUs (AMD EPYC).", "relaxation of the likeliest forms by B3LYP-D4 in C-PCM water, in PySCF (31 atoms): 1,553 s on 16 vCPUs (AMD EPYC).", "def2-TZVPD single points in PySCF, in four functionals in SMD water, and in ωB97M-V also in C-PCM and a vacuum, 4 runs (31 atoms): 798 to 1,021 s each on 8 vCPUs (AMD EPYC).", "relaxation with outer waters by B3LYP-D4 in C-PCM water, in PySCF (67 atoms): 2,594 s on 32 vCPUs (Intel Xeon)."]}